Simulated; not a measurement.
{"formula": "C3H5LiO2", "space_group": "P2_1/c", "property": "large polarons", "method": {"name": "r²SCAN+rVV10, by Fröhlich's model and Feynman's solution of it, from the band masses, the Born charges and the vibrations at Γ, with the response to a field in r²SCAN", "program": "dft", "known_error": "In our tests on six simple semiconductors and halides, the electrons' coupling lay within 20% of the value that follows from measurements in five (listed by Devreese, arXiv:cond-mat/0004497) and was half of it in CuCl (whose measured phonon we took from memory), and holes, edges of d or f bands and compounds of Pb, Bi or Po weren't tested."}, "notes": ["Masses are in electron masses, at the polar phonons' energy from each band edge, and α is the Fröhlich coupling. The model leaves out short-range forces, which can trap a carrier whatever its α.", "Here k is in the reciprocal vectors of the cell that is given.", "The remaining notes are on the crystal's structure and ground state.", "The gap in r²SCAN+rVV10 is typically 20 to 30% too narrow, by our tests."], "caution": "Some of these results are doubtful; see the notes after them.", "structure": {"cell": {"a": 9.455, "b": 4.931, "c": 8.365, "beta": 93.25}, "sites": [["Li", "4e", 0.0061, 0.1001, 0.3553], ["H", "4e", 0.2147, 0.1639, 0.133], ["H", "4e", 0.3188, 0.7027, 0.2007], ["H", "4e", 0.3194, 0.1903, 0.9696], ["H", "4e", 0.4268, 0.7276, 0.0368], ["H", "4e", 0.4525, 0.5453, 0.6997], ["C", "4e", 0.1512, 0.5932, 0.4413], ["C", "4e", 0.2675, 0.0424, 0.0439], ["C", "4e", 0.3725, 0.6541, 0.6254], ["O", "4e", 0.0868, 0.0472, 0.833], ["O", "4e", 0.1214, 0.6624, 0.9678]], "relaxed_in": "r²SCAN+rVV10", "starting_structure": "a measured one from the Crystallography Open Database"}, "values": {"electron_frohlich_coupling": 4.56, "electron_polaron_binding_meV": 269, "electron_polaron_mass_m_e": null, "hole_frohlich_coupling": null, "hole_polaron_binding_meV": null, "hole_polaron_mass_m_e": null, "mean_longitudinal_polar_phonon_meV": 55}, "ground_state": {"method": "r²SCAN+rVV10", "program": "dft", "energy_above_hull_meV_per_atom": 58, "magnetic_order": "none"}, "notes_on_the_results": {"notes": ["ε∞ is 2.27 and ε₀ is 3.21, and 1/ε∞ − 1/ε₀, as a mean over directions, is 0.128. The longitudinal polar modes that screen most lie between 12 and 197 meV. One mean stands for them only roughly.", "Electrons, at the zone-boundary point k = (0.5, 0, 0): the conductivity mass is 4.0, and α uses ⟨√m⟩² = 4.6. Summed over the polar modes, α is 4.56, and with a mean phonon of 55 meV the length √(ħ/2mω) is 3.9 Å. The polaron is bound by 269 meV, and its mass is 20. With the band's anisotropy, the coupling adds to the polaron's mass, to first order, as α = 5.96 would in a round band. By direction and band, the masses run from about 2.3 to 30 or more, so one mass stands for them only roughly. The polaron's mass counts as no value, since at so strong a coupling it rises steeply with any error in α, and the carrier may trap itself.", "Holes, at the zone-boundary point k = (0.5, 0, 0): the conductivity mass is 24, and α uses ⟨√m⟩² = 15. Summed over the polar modes, α is 8.39, and with a mean phonon of 55 meV the length √(ħ/2mω) is 2.2 Å. The polaron is bound by 570 meV, and its mass is 1100. The polaron's binding and mass are unsure, since so strongly coupled a carrier may well trap itself and hop, which a large polaron's model doesn't describe. Many carriers would lie further from the edge than the band was followed, so the conductivity mass and the polaron's mass are rough. None of these numbers for the holes counts as a value, since in r²SCAN+rVV10 another valley at a point near k = (0.04, 0.34, 0.29), or a flat stretch of the band, lies within 0.05 eV of their edge, and the model leaves that out.", "Each band within 0.12 eV of an edge is calculated out to 0.4 Å⁻¹ from it, and interpolated smoothly between the calculated directions. The conductivity mass is from the carriers' mean squared speed in those bands, by Boltzmann's weights. Their kT is set to two fifths of the phonons' energy, so that a parabolic band's current would be carried at that energy.", "For the coupling and the range of masses, a band is taken as a parabola in each direction, which understates α and the polaron's mass where it flattens further out. Where it doesn't reach the phonons' energy, the parabola is fitted where it comes nearest to that, and is rough. In the coupling, a split-off band counts by its Boltzmann factor at 300 K, or is left out if it's over 0.04 eV away and flat in some direction. A polaron's mass is the conductivity mass times the factor that Feynman's whole solution gives for the ellipsoid that best fits its band.", "The lowest vibration at Γ, at 46 cm⁻¹, is too near zero to tell whether the crystal would distort.", "The remaining notes are on the crystal's structure and ground state.", "Its volume ends 5% smaller than in the measured structure from which it began. The calculation leaves out thermal and zero-point expansion."]}, "run_times": {"this_property": ["r²SCAN+rVV10 finite-difference Γ-point phonons with their ground state (44 atoms, 24 k-points): 7.5 min on 16 vCPUs (Intel Xeon).", "r²SCAN DFPT permittivity and Born charges with their ground state (44 atoms, 24 k-points, further k-points of its own for the field's response): 10 s on 16 vCPUs (AMD EPYC).", "r²SCAN+rVV10 single point with band energies, 4 runs (44 atoms, 24 k-points): from 6 s (bands at 15 k-points) to 15 s (bands at 105 k-points) on 16 vCPUs, summing to 37 s.", "Together these used 2.2 vCPU-hours."]}}